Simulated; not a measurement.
{"formula": "K3MnSc3Se8", "space_group": "R-3m", "property": "refractive index and optical absorption", "method": {"name": "r²SCAN+rVV10 by independent particles, moved to HSE06's gap, without excitons, local fields, phonons or spin–orbit coupling", "program": "dft", "known_error": "We have no test on magnets, and in our tests on 54 other crystals with direct gaps over 1.2 eV, it missed the refractive index measured below the gap by 3% on average."}, "notes": ["In a magnet one shift for all transitions is crude, and those within an ion's own shell, which colour many such crystals, are missing.", "HSE06 can hold up moments and open a false gap in a compound that is really a metal, as many with one d electron or a mixed valence are.", "The onsets share the error of HSE06's gap. In our tests on 44 magnetic insulators of 3d metals, HSE06 missed the measured gap, mostly an edge of absorption, by 0.7 eV on average, and was usually too wide.", "The remaining notes are on the crystal's structure and ground state.", "r²SCAN+rVV10 can choose the wrong magnetic order, or give one to a crystal that really has none."], "caution": "Some of these results are doubtful; see the notes after them.", "values": {"refractive_index_at_long_wavelengths": 2.78, "electronic_permittivity": 7.71, "refractive_index_at_589_nm": 2.73, "refractive_index_at_589_nm_by_polarisation": {"across c": 2.8, "along c": 2.59}, "birefringence_at_long_wavelengths": 0.515, "birefringence_at_589_nm": 0.273, "abbe_number": null, "onset_of_direct_absorption_at_1_per_μm_eV": 0.76, "onset_above_band_gap_eV": 0.28, "onset_of_direct_absorption_at_10_per_μm_eV": 2.36, "direct_absorption_at_589_nm_per_μm": 6.9, "efficiency_of_an_ideal_solar_cell_0.5_μm_thick_by_direct_absorption_percent": 11.4}, "structure": {"cell": {"a": 7.739, "c": 22.995}, "sites": [["K", "9d", 0.5, 0, 0.5], ["Mn", "3a", 0, 0, 0], ["Sc", "9e", 0.5, 0, 0], ["Se", "6c", 0, 0, 0.2675], ["Se", "18h", 0.1585, 0.8415, 0.0628]], "relaxed_in": "r²SCAN+rVV10", "starting_structure": "a calculated one from the Alexandria database"}, "ground_state": {"method": "r²SCAN+rVV10", "program": "dft", "energy_above_hull_meV_per_atom": 45, "magnetic_order": "antiferromagnetic"}, "notes_on_the_results": {"notes": ["Every transition is moved up by 0.29 eV, which makes the least direct gap 0.60 eV, as in HSE06. The band gap in HSE06 is 0.48 eV, and without phonons nothing is absorbed between the two.", "The transition across r²SCAN+rVV10's least direct gap is weak: its Kane energy 2|p|²/m is 0.04 eV, as a mean over polarisations (0.06 across c and 0.00 along c). That is summed over the 2 transitions within about 0.03 eV of the lowest. The first transition at that point whose mean Kane energy is 1 eV or more lies 1.71 eV higher.", "Some polarisation reaches 1 per μm at 0.68 eV, and at 1.25 eV all of them do, a spread of 0.57 eV. By axis, it is first reached at 0.72 eV across c and 1.18 eV along c.", "Up to 8 eV, the mean ε₂, smoothed by 0.1 eV, has peaks of 2.8 at 1.4 eV, 6.6 at 3.1 eV and 7.6 at 4.9 eV.", "Light of 589 nm lies above the direct gap, so the index there is the real part of a complex one, which we haven't tested and which can change fast with the wavelength. The mean index rises by 0.3333 from 656 to 486 nm, for an Abbe number of 5.2, which doesn't count, since the crystal absorbs at or near those wavelengths.", "Sunlight (AM1.5G) offers 66.8 mA/cm² above the band gap of 0.48 eV, of which a film 500 nm thick on a mirror, with no reflection at its front, absorbs 55.7 by direct transitions. With only the radiative loss of a perfect absorber with that gap, a film's efficiency would be 11.4%.", "The order of its spins splits polarisations that the given structure makes alike, so the spread of the onsets is unsure, and the birefringence may owe something to that order.", "The remaining notes are on the crystal's structure and ground state.", "Calculated moments can open a gap as narrow as this crystal's in one that is really a metal, as r²SCAN's do in TaSe₂, though a real gap may also be wider."]}, "run_times": {"this_property": ["HSE06 single point with band energies, 3 runs (30 atoms, 12 k-points, spin-polarised): from 3.4 min (bands at 5 k-points) to 4.2 min (bands at 6 k-points) on 32 vCPUs (Intel Xeon), summing to 12 min.", "PBEsol+U single point, 6 runs (30 atoms, 4 k-points, spin-polarised): 24 to 41 s each on 4 vCPUs (Intel Xeon), summing to 3.6 min.", "PBEsol+U search for the lowest filling of the orbitals (30 atoms, 4 k-points, spin-polarised, light settings): 2.5 min on 4 vCPUs (Intel Xeon).", "r²SCAN+rVV10 single point with independent-particle optics (30 atoms, 160 k-points, 386 bands, k·p interpolation between the k-points, spin-polarised): 8.9 min on 16 vCPUs (Intel Xeon).", "r²SCAN+rVV10 single point with independent-particle optics (30 atoms, 160 k-points, 1 k-point for the optics, 78 empty bands, spin-polarised): 6.6 min on 16 vCPUs (Intel Xeon).", "Together these used 11 vCPU-hours."]}}